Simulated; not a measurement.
{"material": "La(111) on Al₂O₃(100) (β-gallia structure)", "family": "metal films on ceramics with which they would react", "design": {"metal": "La(111)", "substrate": "theta-Al2O3(100)"}, "interface": "La(111) on Al₂O₃(100) (β-gallia structure)", "metal_structure": "fcc", "model": "A clean film on a clean face, at 0 K. It is strained to a common cell with at least six of its atoms to a layer, and never to a smaller one or a multiple of that, even where the two lattices match, so it usually meets the face at many different sites. The work of adhesion is the work to part them, or twice the metal's surface energy if that is less. The contact angle follows from it by the Young–Dupré equation.", "method": "r²SCAN+rVV10 with PAW at 450 eV, in the DFT code. The learned potential PET-MAD searched for the face's reconstruction and the film's placing, and DFT relaxed the lowest that it found, with the ceramic's lower half held and the film's outer layers rigid. There is no dipole correction. Each material's crystal and surface energy, and an insulator's band edges, were calculated once beforehand, and aren't among this design's timed runs.", "check_against_measurements": {"summary": "This method failed its check. On 45 pairs that would react, changes in the work of adhesion were 1.3 J/m² from those of liquid drops, mostly read at second hand, where 0.45 was allowed and predicting none gives 0.94. Under half of the large changes had the right sign. The drops' works were divided by 0.78, for temperature. A real drop lies on the products of its reaction, while this film lies on the unreacted crystal. The angle was not scored, and the height and any barrier are unchecked.", "properties": {}}, "work_of_adhesion_J_per_m2": 0.76, "work_to_part_J_per_m2": 0.76, "work_to_part_before_sides_relax_J_per_m2": 1.11, "work_to_part_by_PET_MAD_J_per_m2": 0.46, "given_back_as_sides_relax_J_per_m2": {"film": 0.12, "ceramic": 0.24}, "contact_angle_degrees": 96, "metal_surface_energy_J_per_m2": 0.85, "ceramic_surface_energy_mean_of_both_faces_J_per_m2": 1.01, "first_layer_above_highest_ceramic_atom_angstrom": 2.6, "first_layer_to_nearest_ceramic_atom": {"La–O": {"least_angstrom": 2.61, "mean_angstrom": 2.79, "film_atoms": 11, "film_atoms_near_the_least": 9, "near_means_within_angstrom": 0.35}, "La–Al": {"least_angstrom": 3.13, "mean_angstrom": 3.33, "film_atoms": 11, "film_atoms_near_the_least": 10, "near_means_within_angstrom": 0.35}}, "in_the_top_angstrom_of_a_cell_of_the_bare_face": "2 O and 2 Al", "area_angstrom2": 130.4, "film_principal_strains": [0.0337, -0.0319], "angle_as_laid_between_film_shortest_in_plane_bond_and_face_shortest_repeat_degrees": 24.0, "k_mesh": [4, 2, 1], "electron_barrier_with_HSE06_edges_eV": 1.47, "ceramic_HSE06_gap_on_its_mesh_eV": 6.62, "barrier_range_over_the_middle_atoms_eV": 0.29, "barrier_definition": "The bulk's HSE06 conduction edge, lined up on the electrostatic potential at the slab's middle atoms, less the slab's r²SCAN+rVV10 Fermi level. The range is the span of those atoms' line-ups. That span is between single sites of a thin, relaxed slab, and isn't the mean's error. In 173 test designs the innermost atoms alone moved the mean by at most about 0.25 eV.", "bulk_HSE06_and_r2SCAN_edges_seconds_on_16_CPUs": 48, "crystals": ["Al₂O₃ is indexed in C2/m, with a = 11.780 Å, b = 2.905 Å, c = 5.611 Å, β = 104.1°, as DFT relaxed it. It started from the Crystallography Open Database's entry 1200005, which PET-MAD relaxed first."], "structure_relaxed_by_PET_MAD": {"cell_angstrom": [[2.905, 5.611, 0.0], [-17.429, 11.223, 0.0], [0.0, 0.0, 32.34]], "elements": ["O", "O", "O", "O", "O", "O", "O", "O", "O", "O", "O", "O", "O", "O", "O", "O", "Al", "Al", "Al", "Al", "Al", "Al", "Al", "Al", "Al", "Al", "Al", "Al", "Al", "Al", "Al", "Al", "O", "O", "O", "O", "O", "O", "O", "O", "O", "O", "O", "O", "O", "O", "O", "O", "Al", "Al", "Al", "Al", "Al", "Al", "Al", "Al", "Al", "Al", "Al", "Al", "Al", "Al", "Al", "Al", "O", "O", "O", "O", "O", "O", "O", "O", "O", "O", "O", "O", "O", "O", "O", "O", "O", "O", "O", "O", "O", "O", "O", "O", "O", "O", "O", "O", "O", "O", "O", "O", "Al", "Al", "Al", "Al", "Al", "Al", "Al", "Al", "Al", "Al", "Al", "Al", "Al", "Al", "Al", "Al", "O", "O", "O", "O", "O", "O", "O", "O", "O", "O", "O", "O", "O", "O", "O", "O", "Al", "Al", "Al", "Al", "Al", "Al", "Al", "Al", "Al", "Al", "Al", "Al", "Al", "Al", "Al", "Al", "O", "O", "O", "O", "O", "O", "O", "O", "O", "O", "O", "O", "O", "O", "O", "O", "La", "La", "La", "La", "La", "La", "La", "La", "La", "La", "La", "La", "La", "La", "La", "La", "La", "La", "La", "La", "La", "La", "La", "La", "La", "La", "La", "La", "La", "La", "La", "La", "La", "La", "La", "La", "La", "La", "La", "La", "La", "La", "La", "La"], "positions_angstrom": [[-14.524, 13.909, 5.5], [-11.619, 13.909, 5.5], [-8.714, 8.298, 5.5], [-11.619, 8.298, 5.5], [-5.81, 8.298, 5.5], [-2.905, 8.298, 5.5], [0.0, 2.686, 5.5], [-2.905, 2.686, 5.5], [-14.524, 11.461, 5.529], [-11.619, 11.461, 5.529], [-8.714, 5.85, 5.529], [-8.714, 11.461, 5.529], [-5.81, 5.85, 5.529], [-2.905, 5.85, 5.529], [0.0, 0.238, 5.529], [0.0, 5.85, 5.529], [-13.072, 12.69, 5.748], [-10.167, 12.69, 5.748], [-7.262, 7.078, 5.748], [-10.167, 7.078, 5.748], [-4.357, 7.078, 5.748], [-1.452, 7.078, 5.748], [-15.976, 12.69, 5.748], [-1.452, 1.467, 5.748], [-14.524, 15.484, 6.349], [-14.524, 9.872, 6.349], [-8.715, 9.872, 6.349], [-11.62, 9.872, 6.349], [-5.81, 9.872, 6.349], [-5.81, 4.261, 6.349], [-0.0, 4.261, 6.349], [-2.905, 4.261, 6.349], [-13.072, 15.463, 7.364], [-13.072, 9.852, 7.364], [-7.262, 9.852, 7.364], [-10.167, 9.852, 7.364], [-4.357, 9.852, 7.364], [-4.357, 4.24, 7.364], [1.452, 4.24, 7.364], [-1.453, 4.24, 7.364], [-13.072, 12.719, 7.562], [-10.167, 12.719, 7.562], [-7.262, 7.108, 7.562], [-10.167, 7.108, 7.562], [-4.357, 7.108, 7.562], [-1.453, 7.108, 7.562], [-15.977, 12.719, 7.562], [-1.453, 1.496, 7.562], [-14.524, 12.681, 8.522], [-11.62, 12.681, 8.522], [-8.715, 7.07, 8.522], [-8.715, 12.681, 8.522], [-5.81, 7.07, 8.522], [-2.905, 7.07, 8.522], [-0.0, 1.459, 8.522], [-0.0, 7.07, 8.522], [-13.072, 15.561, 9.262], [-13.072, 9.95, 9.262], [-7.262, 9.95, 9.262], [-10.167, 9.95, 9.262], [-4.357, 9.95, 9.262], [-4.357, 4.338, 9.262], [1.452, 4.338, 9.262], [-1.452, 4.338, 9.262], [-14.524, 16.738, 9.298], [-14.524, 11.127, 9.298], [-8.714, 11.127, 9.298], [-11.619, 11.127, 9.298], [-5.81, 11.127, 9.298], [-5.81, 5.516, 9.298], [0.0, 5.516, 9.298], [-2.905, 5.516, 9.298], [-14.524, 14.205, 9.436], [-11.619, 14.205, 9.436], [-8.714, 8.594, 9.436], [-11.619, 8.594, 9.436], [-5.81, 8.594, 9.436], [-2.905, 8.594, 9.436], [0.0, 2.982, 9.436], [-2.905, 2.982, 9.436], [-13.075, 15.373, 11.22], [-13.072, 9.768, 11.232], [-7.259, 9.779, 11.243], [-10.169, 9.775, 11.242], [-4.354, 9.787, 11.231], [-4.361, 4.172, 11.212], [1.456, 4.15, 11.202], [-1.448, 4.156, 11.195], [-13.072, 12.851, 11.363], [-10.167, 12.85, 11.368], [-7.255, 7.252, 11.374], [-10.163, 7.25, 11.39], [-4.361, 7.266, 11.349], [-1.452, 7.27, 11.316], [-15.981, 12.847, 11.328], [-1.45, 1.641, 11.32], [-14.528, 14.024, 11.336], [-11.616, 14.028, 11.348], [-8.711, 8.429, 11.367], [-11.619, 8.423, 11.363], [-5.812, 8.439, 11.361], [-2.91, 8.443, 11.338], [0.005, 2.809, 11.327], [-2.902, 2.823, 11.324], [-13.071, 11.293, 12.159], [-10.172, 11.298, 12.182], [-7.247, 5.696, 12.176], [-7.256, 11.3, 12.185], [-4.366, 5.704, 12.121], [-1.445, 5.702, 12.063], [-15.982, 11.294, 12.126], [1.463, 5.689, 12.086], [-14.544, 11.267, 13.138], [-11.634, 11.277, 13.18], [-8.695, 5.656, 13.175], [-8.718, 11.272, 13.179], [-5.783, 5.664, 13.169], [-2.884, 5.67, 13.072], [-0.017, 0.038, 13.114], [0.002, 5.663, 13.058], [-14.556, 14.112, 13.24], [-11.627, 14.132, 13.259], [-8.699, 8.526, 13.285], [-11.634, 8.528, 13.282], [-5.792, 8.527, 13.287], [-2.893, 8.54, 13.24], [0.002, 2.908, 13.223], [-2.894, 2.942, 13.209], [-13.095, 14.065, 14.191], [-13.09, 8.528, 14.253], [-7.247, 8.524, 14.265], [-10.166, 8.462, 14.239], [-4.328, 8.48, 14.242], [-4.339, 2.931, 14.186], [1.429, 2.862, 14.225], [-1.447, 2.902, 14.185], [-14.597, 11.294, 15.007], [-11.659, 11.289, 15.091], [-8.68, 5.677, 15.067], [-8.717, 11.293, 15.076], [-5.743, 5.692, 15.087], [-2.833, 5.689, 14.9], [-0.061, 0.064, 14.984], [0.009, 5.698, 14.895], [-13.151, 12.58, 15.178], [-10.198, 12.605, 15.164], [-7.216, 6.982, 15.168], [-10.151, 6.939, 15.164], [-4.252, 6.934, 15.141], [-1.41, 6.983, 15.051], [-16.044, 12.539, 15.126], [-1.491, 1.366, 15.082], [-13.138, 15.591, 15.122], [-13.143, 10.053, 15.194], [-7.236, 10.038, 15.213], [-10.182, 9.992, 15.162], [-4.284, 9.994, 15.184], [-4.245, 4.416, 15.177], [1.412, 4.401, 15.14], [-1.416, 4.439, 15.098], [-0.361, 7.63, 17.483], [2.839, 10.117, 17.823], [3.458, 6.709, 18.079], [-3.925, 9.654, 17.792], [-1.054, 11.446, 18.038], [-7.292, 11.05, 18.065], [-4.163, 12.873, 17.792], [-7.443, 18.508, 17.745], [-7.308, 15.176, 17.722], [-10.852, 20.4, 17.514], [-10.339, 16.627, 18.095], [1.394, 9.966, 20.47], [1.733, 6.261, 20.51], [4.8, 8.264, 20.571], [-2.073, 11.381, 20.967], [-1.76, 7.816, 20.474], [-5.43, 13.036, 20.589], [-2.283, 14.926, 20.603], [-8.916, 14.201, 20.848], [-5.728, 16.49, 20.953], [-12.32, 15.786, 20.766], [-9.271, 17.781, 20.724], [2.366, 11.855, 23.82], [2.63, 8.284, 23.82], [2.894, 4.713, 23.82], [-1.067, 13.385, 23.82], [-0.803, 9.814, 23.82], [-4.5, 14.916, 23.82], [-4.236, 11.345, 23.82], [-7.933, 16.446, 23.82], [-7.669, 12.875, 23.82], [-11.366, 17.976, 23.82], [-11.102, 14.406, 23.82], [0.429, 8.114, 26.84], [3.598, 10.154, 26.84], [3.862, 6.584, 26.84], [-3.004, 9.644, 26.84], [0.165, 11.685, 26.84], [-6.437, 11.175, 26.84], [-3.268, 13.215, 26.84], [-6.965, 18.316, 26.84], [-6.701, 14.746, 26.84], [-10.398, 19.847, 26.84], [-10.134, 16.276, 26.84]]}, "structure_relaxed_by_DFT": {"cell_angstrom": [[2.905, 5.611, 0.0], [-17.429, 11.223, 0.0], [0.0, 0.0, 32.34]], "elements": ["O", "O", "O", "O", "O", "O", "O", "O", "O", "O", "O", "O", "O", "O", "O", "O", "Al", "Al", "Al", "Al", "Al", "Al", "Al", "Al", "Al", "Al", "Al", "Al", "Al", "Al", "Al", "Al", "O", "O", "O", "O", "O", "O", "O", "O", "O", "O", "O", "O", "O", "O", "O", "O", "Al", "Al", "Al", "Al", "Al", "Al", "Al", "Al", "Al", "Al", "Al", "Al", "Al", "Al", "Al", "Al", "O", "O", "O", "O", "O", "O", "O", "O", "O", "O", "O", "O", "O", "O", "O", "O", "O", "O", "O", "O", "O", "O", "O", "O", "O", "O", "O", "O", "O", "O", "O", "O", "Al", "Al", "Al", "Al", "Al", "Al", "Al", "Al", "Al", "Al", "Al", "Al", "Al", "Al", "Al", "Al", "O", "O", "O", "O", "O", "O", "O", "O", "O", "O", "O", "O", "O", "O", "O", "O", "Al", "Al", "Al", "Al", "Al", "Al", "Al", "Al", "Al", "Al", "Al", "Al", "Al", "Al", "Al", "Al", "O", "O", "O", "O", "O", "O", "O", "O", "O", "O", "O", "O", "O", "O", "O", "O", "La", "La", "La", "La", "La", "La", "La", "La", "La", "La", "La", "La", "La", "La", "La", "La", "La", "La", "La", "La", "La", "La", "La", "La", "La", "La", "La", "La", "La", "La", "La", "La", "La", "La", "La", "La", "La", "La", "La", "La", "La", "La", "La", "La"], "positions_angstrom": [[-14.524, 13.909, 5.5], [-11.619, 13.909, 5.5], [-8.714, 8.298, 5.5], [-11.619, 8.298, 5.5], [-5.81, 8.298, 5.5], [-2.905, 8.298, 5.5], [0.0, 2.686, 5.5], [-2.905, 2.686, 5.5], [-14.524, 11.461, 5.529], [-11.619, 11.461, 5.529], [-8.714, 5.85, 5.529], [-8.714, 11.461, 5.529], [-5.81, 5.85, 5.529], [-2.905, 5.85, 5.529], [0.0, 0.238, 5.529], [0.0, 5.85, 5.529], [-13.072, 12.69, 5.748], [-10.167, 12.69, 5.748], [-7.262, 7.078, 5.748], [-10.167, 7.078, 5.748], [-4.357, 7.078, 5.748], [-1.452, 7.078, 5.748], [-15.976, 12.69, 5.748], [-1.452, 1.467, 5.748], [-14.524, 15.484, 6.349], [-14.524, 9.872, 6.349], [-8.715, 9.872, 6.349], [-11.62, 9.872, 6.349], [-5.81, 9.872, 6.349], [-5.81, 4.261, 6.349], [-0.0, 4.261, 6.349], [-2.905, 4.261, 6.349], [-13.072, 15.463, 7.364], [-13.072, 9.852, 7.364], [-7.262, 9.852, 7.364], [-10.167, 9.852, 7.364], [-4.357, 9.852, 7.364], [-4.357, 4.24, 7.364], [1.452, 4.24, 7.364], [-1.453, 4.24, 7.364], [-13.072, 12.719, 7.562], [-10.167, 12.719, 7.562], [-7.262, 7.108, 7.562], [-10.167, 7.108, 7.562], [-4.357, 7.108, 7.562], [-1.453, 7.108, 7.562], [-15.977, 12.719, 7.562], [-1.453, 1.496, 7.562], [-14.524, 12.681, 8.522], [-11.62, 12.681, 8.522], [-8.715, 7.07, 8.522], [-8.715, 12.681, 8.522], [-5.81, 7.07, 8.522], [-2.905, 7.07, 8.522], [-0.0, 1.459, 8.522], [-0.0, 7.07, 8.522], [-13.072, 15.561, 9.262], [-13.072, 9.95, 9.262], [-7.262, 9.95, 9.262], [-10.167, 9.95, 9.262], [-4.357, 9.95, 9.262], [-4.357, 4.338, 9.262], [1.452, 4.338, 9.262], [-1.452, 4.338, 9.262], [-14.524, 16.738, 9.298], [-14.524, 11.127, 9.298], [-8.714, 11.127, 9.298], [-11.619, 11.127, 9.298], [-5.81, 11.127, 9.298], [-5.81, 5.516, 9.298], [0.0, 5.516, 9.298], [-2.905, 5.516, 9.298], [-14.524, 14.205, 9.436], [-11.619, 14.205, 9.436], [-8.714, 8.594, 9.436], [-11.619, 8.594, 9.436], [-5.81, 8.594, 9.436], [-2.905, 8.594, 9.436], [0.0, 2.982, 9.436], [-2.905, 2.982, 9.436], [-13.078, 15.376, 11.204], [-13.071, 9.769, 11.204], [-7.254, 9.78, 11.212], [-10.166, 9.775, 11.212], [-4.351, 9.791, 11.204], [-4.362, 4.17, 11.177], [1.459, 4.151, 11.187], [-1.442, 4.148, 11.167], [-13.071, 12.841, 11.331], [-10.163, 12.838, 11.324], [-7.25, 7.241, 11.331], [-10.159, 7.239, 11.344], [-4.359, 7.262, 11.294], [-1.444, 7.263, 11.256], [-15.98, 12.83, 11.304], [-1.442, 1.621, 11.29], [-14.53, 14.015, 11.364], [-11.613, 14.019, 11.367], [-8.707, 8.42, 11.376], [-11.619, 8.413, 11.378], [-5.808, 8.434, 11.372], [-2.902, 8.434, 11.349], [0.01, 2.793, 11.354], [-2.894, 2.808, 11.341], [-13.07, 11.29, 12.157], [-10.166, 11.298, 12.173], [-7.244, 5.698, 12.173], [-7.249, 11.302, 12.176], [-4.373, 5.705, 12.083], [-1.429, 5.703, 12.022], [-15.99, 11.29, 12.15], [1.475, 5.684, 12.11], [-14.536, 11.26, 13.126], [-11.626, 11.268, 13.159], [-8.692, 5.658, 13.158], [-8.708, 11.271, 13.155], [-5.772, 5.669, 13.143], [-2.879, 5.675, 12.99], [-0.015, 0.035, 13.143], [-0.006, 5.668, 13.038], [-14.56, 14.104, 13.227], [-11.611, 14.116, 13.228], [-8.69, 8.524, 13.239], [-11.629, 8.519, 13.247], [-5.779, 8.522, 13.244], [-2.879, 8.534, 13.205], [0.004, 2.895, 13.21], [-2.894, 2.928, 13.188], [-13.084, 14.05, 14.17], [-13.079, 8.516, 14.246], [-7.237, 8.536, 14.23], [-10.156, 8.46, 14.206], [-4.317, 8.476, 14.212], [-4.335, 2.93, 14.186], [1.427, 2.852, 14.239], [-1.448, 2.905, 14.183], [-14.582, 11.281, 14.978], [-11.632, 11.284, 15.047], [-8.662, 5.693, 15.039], [-8.702, 11.296, 15.033], [-5.739, 5.694, 15.043], [-2.83, 5.692, 14.778], [-0.058, 0.036, 15.046], [-0.02, 5.709, 14.865], [-13.125, 12.556, 15.126], [-10.172, 12.576, 15.122], [-7.201, 6.983, 15.097], [-10.142, 6.943, 15.12], [-4.22, 6.925, 15.087], [-1.44, 6.974, 15.029], [-16.02, 12.528, 15.124], [-1.52, 1.368, 15.072], [-13.1, 15.571, 15.091], [-13.12, 10.044, 15.163], [-7.224, 10.046, 15.165], [-10.16, 9.99, 15.116], [-4.277, 9.998, 15.125], [-4.225, 4.445, 15.116], [1.365, 4.408, 15.112], [-1.447, 4.46, 15.056], [-0.076, 7.725, 17.466], [3.284, 10.163, 17.747], [3.63, 6.731, 18.016], [-4.014, 9.634, 17.718], [-1.066, 11.498, 17.842], [-7.167, 11.052, 17.99], [-4.085, 12.976, 17.706], [-7.401, 18.431, 17.767], [-7.253, 15.084, 17.672], [-10.542, 20.386, 17.551], [-10.304, 16.508, 17.958], [1.337, 10.066, 20.495], [1.673, 6.527, 20.682], [4.872, 8.589, 20.724], [-2.204, 11.544, 20.851], [-1.906, 8.013, 20.562], [-5.658, 13.038, 20.794], [-2.447, 15.04, 20.793], [-9.096, 14.484, 20.791], [-5.854, 16.601, 20.942], [-12.254, 16.128, 20.942], [-9.239, 18.176, 20.747], [2.229, 11.829, 23.806], [2.493, 8.258, 23.806], [2.758, 4.687, 23.806], [-1.204, 13.359, 23.806], [-0.94, 9.788, 23.806], [-4.637, 14.89, 23.806], [-4.372, 11.319, 23.806], [-8.07, 16.42, 23.806], [-7.806, 12.849, 23.806], [-11.502, 17.95, 23.806], [-11.238, 14.38, 23.806], [0.293, 8.088, 26.826], [3.462, 10.129, 26.826], [3.726, 6.558, 26.826], [-3.14, 9.618, 26.826], [0.029, 11.659, 26.826], [-6.573, 11.149, 26.826], [-3.404, 13.189, 26.826], [-7.101, 18.29, 26.826], [-6.837, 14.72, 26.826], [-10.534, 19.821, 26.826], [-10.27, 16.25, 26.826]]}, "notes_on_the_results": {"warnings": ["By PET-MAD's energies of known phases, these two would react, by 0.44 eV an atom. This is their contact before any new phase has grown."]}, "run_times": ["search of a film's placings with PET-MAD (204 atoms): 195 s on 16 vCPUs (AMD EPYC).", "r²SCAN+rVV10 relaxation of a slab, 5 runs (44 to 204 atoms): 219 to 1,718 s each on 16 vCPUs (AMD EPYC, Intel Xeon).", "r²SCAN+rVV10 levels of a slab (204 atoms): 177 s on 16 vCPUs (Intel Xeon)."]}